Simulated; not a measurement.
{"material": "amorphous Al₀.₉Ti₀.₁O₁.₅₅ on GaN", "family": "amorphous insulators on GaN and silicon carbide", "design": {"channel": "GaN", "host": "Al", "guest": "Ti", "share": 0.1, "nitrogen": 0}, "what": "one periodic stack of amorphous Al₀.₉Ti₀.₁O₁.₅₅ and GaN(0001), with two interfaces", "formula": "Al44Ga120Ti5H18N120O85", "method": "Quenched from the melt with the learned potential PET-MAD, and partly relaxed in r²SCAN with the channel's inner planes held. The barriers use this stack's line-up, HSE06 edges for the channel, and dielectric-dependent PBE0 edges for the vibrating glass. The channel is two mirrored halves, whose backs are capped with hydrogen and face each other across a gap.", "check_against_measurements": {"summary": "Barriers for holes were compared with 18 photoemission values from three groups, mostly of simple oxides on GaN. A change of insulator within one group's values was 0.63 eV off, against 1.03 eV for predicting no change, but among the metal oxides alone it was hardly better than predicting no change. Barriers for electrons failed the same check (1.6 eV off, no better than no change), and oxynitrides, the interface's own dipole and the other properties are unchecked.", "properties": {"barrier for holes": {"bar": "missed, with an error in a change of 0.63 eV, where 0.5 was allowed and predicting no change gives 1.03", "least_change_taken_as_resolved": "0.65 eV"}}, "failed": {"barrier for electrons": "an error in a change of 1.63 eV, against a bar of 0.50 and 1.60 for predicting no change"}}, "known_limit": "Against 12 measured cases on GaN and SiC, ten of this method's conduction edges were within about 0.8 eV, as often high as low. MgO's was about 3 eV too low, and that of an oxide of Al and Ti 1.5 eV too high. So a change in the barrier for electrons between insulators was no better than predicting none.", "caveats": ["By our own rule, a cell is partly crystallised if its cations' strongest Bragg peak is over half a perfect crystal's. Glassy ones have 0.15 to 0.4 of it, and some lie between.", "The hybrid's gaps of these glasses can miss those of real films by about 2 eV either way. Silica's is 9.9 eV against a measured 8.9 (Afanas'ev and Stesmans, 2000), and MgO's barriers on GaN are 2.3 eV for holes and 0.1 for electrons, against a measured 1.2 and 2.8 (Supardan and colleagues, 2019)."], "why_null": "On GaN, this method put the conduction edge about 3 eV too low for MgO, and 1.5 eV too high for an oxide of Al and Ti, so it gives no barrier for electrons for insulators like those.", "against_photoemission": "This very pair wasn't compared. In the check's Al₂O₃ on GaN, the insulator's conduction edge over the channel's valence edge is 0.13 eV above the median of 3 series of measurements (whose values span 0.8 eV), and the barrier for holes is within 0.1 eV of the median of 2 series of measurements (whose values span 0.8 eV). This design may miss by another amount.", "quench_ps": 13.8, "partly_crystallised": false, "strongest_bragg_peak_of_the_cations": 0.282, "barriers_ev": {"electrons": null, "holes": 1.201}, "r2scan_gap_at_one_k_point_ev": 1.895, "largest_force_left_ev_angstrom": 0.102, "structure_from_learned_potential": {"lattice_angstrom": [[9.567, 5.524, 0.0], [-9.567, 5.524, 0.0], [0.0, 0.0, 45.369]], "sites_fractional": [["Ga", 0.0086, 0.505, 0.6166], ["Ga", 0.1688, 0.8345, 0.6195], ["Ga", 0.0056, 0.0023, 0.6173], ["Ga", 0.1797, 0.3369, 0.6191], ["Ga", 0.345, 0.6737, 0.6201], ["Ga", 0.3376, 0.1636, 0.6183], ["Ga", 0.5143, 0.5013, 0.6205], ["Ga", 0.6744, 0.8363, 0.6198], ["Ga", 0.508, 0.0048, 0.6191], ["Ga", 0.678, 0.3363, 0.6185], ["Ga", 0.8361, 0.6682, 0.6179], ["Ga", 0.8439, 0.1696, 0.6176], ["N", 0.1769, 0.6725, 0.6054], ["N", 0.3362, 0.9982, 0.6049], ["N", 0.1742, 0.1695, 0.6036], ["N", 0.345, 0.5049, 0.6066], ["N", 0.5067, 0.8367, 0.6041], ["N", 0.5066, 0.3306, 0.6049], ["N", 0.6693, 0.6686, 0.6041], ["N", 0.8402, 0.0028, 0.6041], ["N", 0.6768, 0.1702, 0.6044], ["N", 0.8411, 0.503, 0.603], ["N", 0.0046, 0.8354, 0.6042], ["N", 0.0129, 0.3386, 0.6042], ["Ga", 0.1687, 0.6681, 0.5616], ["Ga", 0.3337, 0.9995, 0.5616], ["Ga", 0.1676, 0.1672, 0.561], ["Ga", 0.3353, 0.5011, 0.5623], ["Ga", 0.501, 0.8337, 0.5617], ["Ga", 0.5009, 0.3331, 0.5617], ["Ga", 0.6664, 0.667, 0.5615], ["Ga", 0.8335, 0.9998, 0.5612], ["Ga", 0.6678, 0.1671, 0.5614], ["Ga", 0.8338, 0.5003, 0.5608], ["Ga", 0.0005, 0.8333, 0.5612], ["Ga", 0.0019, 0.3339, 0.5612], ["N", 0.0, 0.5, 0.5471], ["N", 0.1667, 0.8333, 0.5471], ["N", 0.0, 0.0, 0.5471], ["N", 0.1667, 0.3333, 0.5471], ["N", 0.3333, 0.6667, 0.5471], ["N", 0.3333, 0.1667, 0.5471], ["N", 0.5, 0.5, 0.5471], ["N", 0.6667, 0.8333, 0.5471], ["N", 0.5, 0.0, 0.5471], ["N", 0.6667, 0.3333, 0.5471], ["N", 0.8333, 0.6667, 0.5471], ["N", 0.8333, 0.1667, 0.5471], ["Ga", 0.0, 0.5, 0.5039], ["Ga", 0.1667, 0.8333, 0.5039], ["Ga", 0.0, 0.0, 0.5039], ["Ga", 0.1667, 0.3333, 0.5039], ["Ga", 0.3333, 0.6667, 0.5039], ["Ga", 0.3333, 0.1667, 0.5039], ["Ga", 0.5, 0.5, 0.5039], ["Ga", 0.6667, 0.8333, 0.5039], ["Ga", 0.5, 0.0, 0.5039], ["Ga", 0.6667, 0.3333, 0.5039], ["Ga", 0.8333, 0.6667, 0.5039], ["Ga", 0.8333, 0.1667, 0.5039], ["N", 0.1667, 0.6667, 0.4898], ["N", 0.3333, 1.0, 0.4898], ["N", 0.1667, 0.1667, 0.4898], ["N", 0.3333, 0.5, 0.4898], ["N", 0.5, 0.8333, 0.4898], ["N", 0.5, 0.3333, 0.4898], ["N", 0.6667, 0.6667, 0.4898], ["N", 0.8333, 1.0, 0.4898], ["N", 0.6667, 0.1667, 0.4898], ["N", 0.8333, 0.5, 0.4898], ["N", 0.0, 0.8333, 0.4898], ["N", 1.0, 0.3333, 0.4898], ["Ga", 0.1667, 0.6667, 0.4467], ["Ga", 0.3333, 1.0, 0.4467], ["Ga", 0.1667, 0.1667, 0.4467], ["Ga", 0.3333, 0.5, 0.4467], ["Ga", 0.5, 0.8333, 0.4467], ["Ga", 0.5, 0.3333, 0.4467], ["Ga", 0.6667, 0.6667, 0.4467], ["Ga", 0.8333, 1.0, 0.4467], ["Ga", 0.6667, 0.1667, 0.4467], ["Ga", 0.8333, 0.5, 0.4467], ["Ga", 0.0, 0.8333, 0.4467], ["Ga", 1.0, 0.3333, 0.4467], ["N", 0.0, 0.5, 0.4326], ["N", 0.1667, 0.8333, 0.4326], ["N", 0.0, 0.0, 0.4326], ["N", 0.1667, 0.3333, 0.4326], ["N", 0.3333, 0.6667, 0.4326], ["N", 0.3333, 0.1667, 0.4326], ["N", 0.5, 0.5, 0.4326], ["N", 0.6667, 0.8333, 0.4326], ["N", 0.5, 0.0, 0.4326], ["N", 0.6667, 0.3333, 0.4326], ["N", 0.8333, 0.6667, 0.4326], ["N", 0.8333, 0.1667, 0.4326], ["Ga", 0.0, 0.5, 0.3894], ["Ga", 0.1667, 0.8333, 0.3894], ["Ga", 0.0, 0.0, 0.3894], ["Ga", 0.1667, 0.3333, 0.3894], ["Ga", 0.3333, 0.6667, 0.3894], ["Ga", 0.3333, 0.1667, 0.3894], ["Ga", 0.5, 0.5, 0.3894], ["Ga", 0.6667, 0.8333, 0.3894], ["Ga", 0.5, 0.0, 0.3894], ["Ga", 0.6667, 0.3333, 0.3894], ["Ga", 0.8333, 0.6667, 0.3894], ["Ga", 0.8333, 0.1667, 0.3894], ["N", 0.1667, 0.6667, 0.3753], ["N", 0.3333, 1.0, 0.3753], ["N", 0.1667, 0.1667, 0.3753], ["N", 0.3333, 0.5, 0.3753], ["N", 0.5, 0.8333, 0.3753], ["N", 0.5, 0.3333, 0.3753], ["N", 0.6667, 0.6667, 0.3753], ["N", 0.8333, 1.0, 0.3753], ["N", 0.6667, 0.1667, 0.3753], ["N", 0.8333, 0.5, 0.3753], ["N", 0.0, 0.8333, 0.3753], ["N", 1.0, 0.3333, 0.3753], ["H", 0.3333, 1.0, 0.3529], ["H", 0.1667, 0.1667, 0.3529], ["H", 0.3333, 0.5, 0.3529], ["H", 0.5, 0.8333, 0.3529], ["H", 0.6667, 0.6667, 0.3529], ["H", 0.6667, 0.1667, 0.3529], ["H", 0.8333, 0.5, 0.3529], ["H", 0.0, 0.8333, 0.3529], ["H", 1.0, 0.3333, 0.3529], ["Ga", 0.0035, 0.4971, 0.0006], ["Ga", 0.1572, 0.8233, 0.9981], ["Ga", 0.9949, 0.001, 0.0013], ["Ga", 0.1631, 0.3301, 0.0022], ["Ga", 0.3317, 0.6624, 0.0005], ["Ga", 0.3282, 0.1625, 0.0022], ["Ga", 0.5004, 0.4965, 0.0034], ["Ga", 0.6626, 0.8336, 0.0024], ["Ga", 0.4953, 0.992, 0.9972], ["Ga", 0.6627, 0.3273, 0.9999], ["Ga", 0.8318, 0.6705, 0.9983], ["Ga", 0.8275, 0.1682, 0.0008], ["N", 0.1671, 0.6661, 0.0145], ["N", 0.3272, 0.9917, 0.0118], ["N", 0.1623, 0.1633, 0.0153], ["N", 0.3322, 0.4962, 0.0146], ["N", 0.4947, 0.8301, 0.0148], ["N", 0.4985, 0.3289, 0.0156], ["N", 0.6673, 0.6669, 0.0149], ["N", 0.8289, 0.0013, 0.0145], ["N", 0.6584, 0.1598, 0.0138], ["N", 0.8325, 0.5008, 0.0112], ["N", 0.9965, 0.8337, 0.0136], ["N", 0.9955, 0.33, 0.0157], ["Ga", 0.1671, 0.6672, 0.0573], ["Ga", 0.3328, 0.9979, 0.0563], ["Ga", 0.1662, 0.1663, 0.058], ["Ga", 0.3331, 0.4999, 0.0578], ["Ga", 0.499, 0.8334, 0.0574], ["Ga", 0.5002, 0.3325, 0.0581], ["Ga", 0.6678, 0.6671, 0.0578], ["Ga", 0.8331, 0.0007, 0.0576], ["Ga", 0.6651, 0.1651, 0.057], ["Ga", 0.8333, 0.5004, 0.0563], ["Ga", 0.9999, 0.8333, 0.057], ["Ga", 0.9992, 0.3329, 0.058], ["N", 0.0, 0.5, 0.0714], ["N", 0.1667, 0.8333, 0.0714], ["N", 0.0, 0.0, 0.0714], ["N", 0.1667, 0.3333, 0.0714], ["N", 0.3333, 0.6667, 0.0714], ["N", 0.3333, 0.1667, 0.0714], ["N", 0.5, 0.5, 0.0714], ["N", 0.6667, 0.8333, 0.0714], ["N", 0.5, 0.0, 0.0714], ["N", 0.6667, 0.3333, 0.0714], ["N", 0.8333, 0.6667, 0.0714], ["N", 0.8333, 0.1667, 0.0714], ["Ga", 0.0, 0.5, 0.1145], ["Ga", 0.1667, 0.8333, 0.1145], ["Ga", 0.0, 0.0, 0.1145], ["Ga", 0.1667, 0.3333, 0.1145], ["Ga", 0.3333, 0.6667, 0.1145], ["Ga", 0.3333, 0.1667, 0.1145], ["Ga", 0.5, 0.5, 0.1145], ["Ga", 0.6667, 0.8333, 0.1145], ["Ga", 0.5, 0.0, 0.1145], ["Ga", 0.6667, 0.3333, 0.1145], ["Ga", 0.8333, 0.6667, 0.1145], ["Ga", 0.8333, 0.1667, 0.1145], ["N", 0.1667, 0.6667, 0.1286], ["N", 0.3333, 1.0, 0.1286], ["N", 0.1667, 0.1667, 0.1286], ["N", 0.3333, 0.5, 0.1286], ["N", 0.5, 0.8333, 0.1286], ["N", 0.5, 0.3333, 0.1286], ["N", 0.6667, 0.6667, 0.1286], ["N", 0.8333, 1.0, 0.1286], ["N", 0.6667, 0.1667, 0.1286], ["N", 0.8333, 0.5, 0.1286], ["N", 0.0, 0.8333, 0.1286], ["N", 1.0, 0.3333, 0.1286], ["Ga", 0.1667, 0.6667, 0.1717], ["Ga", 0.3333, 1.0, 0.1717], ["Ga", 0.1667, 0.1667, 0.1717], ["Ga", 0.3333, 0.5, 0.1717], ["Ga", 0.5, 0.8333, 0.1717], ["Ga", 0.5, 0.3333, 0.1717], ["Ga", 0.6667, 0.6667, 0.1717], ["Ga", 0.8333, 1.0, 0.1717], ["Ga", 0.6667, 0.1667, 0.1717], ["Ga", 0.8333, 0.5, 0.1717], ["Ga", 0.0, 0.8333, 0.1717], ["Ga", 1.0, 0.3333, 0.1717], ["N", 0.0, 0.5, 0.1858], ["N", 0.1667, 0.8333, 0.1858], ["N", 0.0, 0.0, 0.1858], ["N", 0.1667, 0.3333, 0.1858], ["N", 0.3333, 0.6667, 0.1858], ["N", 0.3333, 0.1667, 0.1858], ["N", 0.5, 0.5, 0.1858], ["N", 0.6667, 0.8333, 0.1858], ["N", 0.5, 0.0, 0.1858], ["N", 0.6667, 0.3333, 0.1858], ["N", 0.8333, 0.6667, 0.1858], ["N", 0.8333, 0.1667, 0.1858], ["Ga", 0.0, 0.5, 0.229], ["Ga", 0.1667, 0.8333, 0.229], ["Ga", 0.0, 0.0, 0.229], ["Ga", 0.1667, 0.3333, 0.229], ["Ga", 0.3333, 0.6667, 0.229], ["Ga", 0.3333, 0.1667, 0.229], ["Ga", 0.5, 0.5, 0.229], ["Ga", 0.6667, 0.8333, 0.229], ["Ga", 0.5, 0.0, 0.229], ["Ga", 0.6667, 0.3333, 0.229], ["Ga", 0.8333, 0.6667, 0.229], ["Ga", 0.8333, 0.1667, 0.229], ["N", 0.1667, 0.6667, 0.2431], ["N", 0.3333, 1.0, 0.2431], ["N", 0.1667, 0.1667, 0.2431], ["N", 0.3333, 0.5, 0.2431], ["N", 0.5, 0.8333, 0.2431], ["N", 0.5, 0.3333, 0.2431], ["N", 0.6667, 0.6667, 0.2431], ["N", 0.8333, 1.0, 0.2431], ["N", 0.6667, 0.1667, 0.2431], ["N", 0.8333, 0.5, 0.2431], ["N", 0.0, 0.8333, 0.2431], ["N", 1.0, 0.3333, 0.2431], ["H", 0.3333, 1.0, 0.2656], ["H", 0.1667, 0.1667, 0.2656], ["H", 0.3333, 0.5, 0.2656], ["H", 0.5, 0.8333, 0.2656], ["H", 0.6667, 0.6667, 0.2656], ["H", 0.6667, 0.1667, 0.2656], ["H", 0.8333, 0.5, 0.2656], ["H", 0.0, 0.8333, 0.2656], ["H", 1.0, 0.3333, 0.2656], ["Al", 0.127, 0.5404, 0.7389], ["Al", 0.9042, 0.2125, 0.7317], ["Al", 0.3591, 0.9924, 0.8513], ["O", 0.2546, 0.4307, 0.7987], ["O", 0.7538, 0.0528, 0.7445], ["O", 0.3735, 0.7046, 0.6613], ["O", 0.2219, 0.2655, 0.759], ["O", 0.126, 0.5699, 0.8135], ["O", 0.9819, 0.5541, 0.7532], ["O", 0.2081, 0.0026, 0.8653], ["O", 0.1114, 0.9759, 0.9152], ["O", 0.524, 0.4555, 0.6605], ["O", 0.0373, 0.9514, 0.8228], ["Al", 0.8933, 0.7788, 0.8173], ["Al", 0.6486, 0.1994, 0.8677], ["Al", 0.1707, 0.6035, 0.8737], ["Al", 0.13, 0.1008, 0.8468], ["O", 0.7885, 0.6675, 0.845], ["O", 0.8981, 0.2129, 0.6582], ["O", 0.3483, 0.629, 0.8701], ["Al", 0.1622, 0.8646, 0.8929], ["O", 0.8863, 0.5705, 0.7], ["Al", 0.4112, 0.0832, 0.7798], ["Ti", 0.4862, 0.8133, 0.8627], ["Al", 0.6469, 0.6655, 0.9465], ["O", 0.9946, 0.5581, 0.861], ["O", 0.8116, 0.2407, 0.8524], ["O", 0.0178, 0.7441, 0.7992], ["Al", 0.9961, 0.5808, 0.7911], ["O", 0.1636, 0.6077, 0.9139], ["O", 0.987, 0.7127, 0.9063], ["O", 0.8234, 0.7161, 0.9556], ["O", 0.5284, 0.6513, 0.9194], ["O", 0.7224, 0.3564, 0.6589], ["Al", 0.9922, 0.1716, 0.9471], ["Al", 0.0286, 0.1766, 0.6739], ["Al", 0.1565, 0.9959, 0.676], ["O", 0.26, 0.5151, 0.7167], ["O", 0.6594, 0.1598, 0.9075], ["O", 0.6327, 0.2915, 0.9596], ["O", 0.6252, 0.7848, 0.8592], ["Al", 0.8619, 0.5352, 0.8838], ["O", 0.14, 0.3227, 0.962], ["O", 0.9841, 0.0109, 0.9597], ["O", 0.7298, 0.3214, 0.7584], ["O", 0.2009, 0.3163, 0.661], ["Al", 0.9735, 0.4108, 0.8356], ["O", 0.8537, 0.4451, 0.8108], ["O", 0.6738, 0.8571, 0.6591], ["O", 0.4637, 0.5059, 0.7553], ["O", 0.8414, 0.1834, 0.9598], ["Al", 0.5391, 0.4009, 0.7419], ["Al", 0.7932, 0.9532, 0.7748], ["O", 0.0265, 0.0269, 0.6582], ["O", 0.4632, 0.265, 0.7705], ["O", 0.2569, 0.2162, 0.8194], ["O", 0.3141, 0.1468, 0.6602], ["O", 0.5373, 0.3829, 0.8234], ["O", 0.6351, 0.8053, 0.9623], ["O", 0.4812, 0.8328, 0.7097], ["O", 0.4856, 0.9725, 0.7686], ["O", 0.5782, 0.1637, 0.8052], ["Al", 0.4041, 0.5345, 0.8932], ["O", 0.6544, 0.4255, 0.7139], ["O", 0.1353, 0.8317, 0.6618], ["O", 0.437, 0.7985, 0.8191], ["O", 0.1622, 0.6666, 0.7073], ["O", 0.0145, 0.5116, 0.6579], ["Ti", 0.3883, 0.3614, 0.7991], ["Al", 0.8234, 0.27, 0.9256], ["Al", 0.0939, 0.2817, 0.8833], ["Ti", 0.4927, 0.3184, 0.9458], ["O", 0.9826, 0.0763, 0.7699], ["O", 0.7908, 0.796, 0.7904], ["Al", 0.8706, 0.3501, 0.6723], ["O", 0.3838, 0.3342, 0.7125], ["Al", 0.2788, 0.1246, 0.8992], ["O", 0.8652, 0.3259, 0.7103], ["O", 0.8176, 0.6529, 0.6568], ["O", 0.513, 0.5954, 0.8095], ["Al", 0.0902, 0.2788, 0.7821], ["O", 0.8733, 0.4504, 0.9188], ["O", 0.9831, 0.1234, 0.8566], ["O", 0.2489, 0.4234, 0.9115], ["O", 0.1017, 0.4176, 0.8627], ["O", 0.1404, 0.0138, 0.7125], ["O", 0.0146, 0.1734, 0.7113], ["Al", 0.362, 0.3175, 0.6744], ["O", 0.3436, 0.0044, 0.9102], ["O", 0.5085, 0.5008, 0.8695], ["Al", 0.1918, 0.4937, 0.9404], ["Al", 0.5572, 0.986, 0.8077], ["O", 0.2118, 0.2174, 0.8793], ["Al", 0.7149, 0.5025, 0.6777], ["Al", 0.5702, 0.9165, 0.743], ["O", 0.3392, 0.6422, 0.9596], ["Al", 0.5263, 0.3531, 0.8631], ["O", 0.5391, 0.0054, 0.8518], ["Al", 0.0268, 0.6101, 0.9339], ["Al", 0.8642, 0.1358, 0.8324], ["Al", 0.6197, 0.6509, 0.776], ["Al", 0.0406, 0.6616, 0.6805], ["O", 0.3358, 0.1909, 0.9623], ["O", 0.6168, 0.8043, 0.7612], ["O", 0.9804, 0.2769, 0.8107], ["O", 0.4978, 0.8653, 0.9058], ["O", 0.5466, 0.4975, 0.9629], ["Al", 0.6145, 0.6323, 0.8426], ["O", 0.4712, 0.1733, 0.8626], ["O", 0.7344, 0.0111, 0.808], ["Al", 0.8228, 0.449, 0.7301], ["O", 0.491, 0.9473, 0.9573], ["Ti", 0.6754, 0.3539, 0.7923], ["Ti", 0.3064, 0.6206, 0.8002], ["Al", 0.1278, 0.0859, 0.7454], ["Al", 0.4992, 0.0137, 0.9207], ["Al", 0.3078, 0.4078, 0.7344], ["O", 0.5174, 0.0075, 0.6586], ["O", 0.041, 0.3556, 0.7531], ["O", 0.4434, 0.2914, 0.9079], ["Al", 0.1503, 0.9215, 0.7996], ["O", 0.6784, 0.5197, 0.7714], ["O", 0.2536, 0.8038, 0.8687], ["Al", 0.3203, 0.6757, 0.6983], ["O", 0.2688, 0.6504, 0.7645], ["O", 0.6973, 0.3925, 0.8737], ["O", 0.0488, 0.5047, 0.9616], ["O", 0.2222, 0.0187, 0.768], ["O", 0.9661, 0.2337, 0.913], ["Al", 0.5359, 0.872, 0.6712], ["Al", 0.4879, 0.7804, 0.9399], ["O", 0.0854, 0.7745, 0.9593], ["O", 0.3191, 0.9745, 0.8133], ["Al", 0.9968, 0.8589, 0.9412]]}, "structure_after_r2scan": {"lattice_angstrom": [[9.567, 5.524, 0.0], [-9.567, 5.524, 0.0], [0.0, 0.0, 45.369]], "sites_fractional": [["Ga", 0.0057, 0.5044, 0.6169], ["Ga", 0.1675, 0.8356, 0.6196], ["Ga", 0.004, 0.0029, 0.6172], ["Ga", 0.1772, 0.3366, 0.6187], ["Ga", 0.3415, 0.6734, 0.6199], ["Ga", 0.3362, 0.1643, 0.6183], ["Ga", 0.512, 0.5015, 0.62], ["Ga", 0.6714, 0.8356, 0.6198], ["Ga", 0.5073, 0.0045, 0.6189], ["Ga", 0.6756, 0.3362, 0.6181], ["Ga", 0.8374, 0.6683, 0.6175], ["Ga", 0.842, 0.1703, 0.6174], ["N", 0.1738, 0.6724, 0.6054], ["N", 0.3356, 0.999, 0.605], ["N", 0.1729, 0.1697, 0.6034], ["N", 0.3433, 0.5052, 0.6065], ["N", 0.5044, 0.8356, 0.6039], ["N", 0.5047, 0.3311, 0.6047], ["N", 0.6701, 0.6685, 0.6045], ["N", 0.8378, 0.0026, 0.6043], ["N", 0.6754, 0.1706, 0.6042], ["N", 0.839, 0.5021, 0.6026], ["N", 0.004, 0.8367, 0.6039], ["N", 0.0114, 0.3391, 0.604], ["Ga", 0.1682, 0.6681, 0.5617], ["Ga", 0.3335, 0.9996, 0.5617], ["Ga", 0.1675, 0.1673, 0.561], ["Ga", 0.3351, 0.5012, 0.5623], ["Ga", 0.5007, 0.8336, 0.5616], ["Ga", 0.5006, 0.333, 0.5616], ["Ga", 0.6666, 0.6671, 0.5617], ["Ga", 0.8333, 0.9998, 0.5613], ["Ga", 0.6676, 0.1672, 0.5613], ["Ga", 0.8337, 0.5001, 0.5607], ["Ga", 0.0005, 0.8336, 0.5612], ["Ga", 0.0018, 0.3342, 0.5612], ["N", 0.0, 0.5, 0.5471], ["N", 0.1667, 0.8333, 0.5471], ["N", 0.0, 0.0, 0.5471], ["N", 0.1667, 0.3333, 0.5471], ["N", 0.3333, 0.6667, 0.5471], ["N", 0.3333, 0.1667, 0.5471], ["N", 0.5, 0.5, 0.5471], ["N", 0.6667, 0.8333, 0.5471], ["N", 0.5, 0.0, 0.5471], ["N", 0.6667, 0.3333, 0.5471], ["N", 0.8333, 0.6667, 0.5471], ["N", 0.8333, 0.1667, 0.5471], ["Ga", 0.0, 0.5, 0.5039], ["Ga", 0.1667, 0.8333, 0.5039], ["Ga", 0.0, 0.0, 0.5039], ["Ga", 0.1667, 0.3333, 0.5039], ["Ga", 0.3333, 0.6667, 0.5039], ["Ga", 0.3333, 0.1667, 0.5039], ["Ga", 0.5, 0.5, 0.5039], ["Ga", 0.6667, 0.8333, 0.5039], ["Ga", 0.5, 0.0, 0.5039], ["Ga", 0.6667, 0.3333, 0.5039], ["Ga", 0.8333, 0.6667, 0.5039], ["Ga", 0.8333, 0.1667, 0.5039], ["N", 0.1667, 0.6667, 0.4898], ["N", 0.3333, 1.0, 0.4898], ["N", 0.1667, 0.1667, 0.4898], ["N", 0.3333, 0.5, 0.4898], ["N", 0.5, 0.8333, 0.4898], ["N", 0.5, 0.3333, 0.4898], ["N", 0.6667, 0.6667, 0.4898], ["N", 0.8333, 1.0, 0.4898], ["N", 0.6667, 0.1667, 0.4898], ["N", 0.8333, 0.5, 0.4898], ["N", 0.0, 0.8333, 0.4898], ["N", 1.0, 0.3333, 0.4898], ["Ga", 0.1667, 0.6667, 0.4467], ["Ga", 0.3333, 1.0, 0.4467], ["Ga", 0.1667, 0.1667, 0.4467], ["Ga", 0.3333, 0.5, 0.4467], ["Ga", 0.5, 0.8333, 0.4467], ["Ga", 0.5, 0.3333, 0.4467], ["Ga", 0.6667, 0.6667, 0.4467], ["Ga", 0.8333, 1.0, 0.4467], ["Ga", 0.6667, 0.1667, 0.4467], ["Ga", 0.8333, 0.5, 0.4467], ["Ga", 0.0, 0.8333, 0.4467], ["Ga", 1.0, 0.3333, 0.4467], ["N", 0.0, 0.5, 0.4326], ["N", 0.1667, 0.8333, 0.4326], ["N", 0.0, 0.0, 0.4326], ["N", 0.1667, 0.3333, 0.4326], ["N", 0.3333, 0.6667, 0.4326], ["N", 0.3333, 0.1667, 0.4326], ["N", 0.5, 0.5, 0.4326], ["N", 0.6667, 0.8333, 0.4326], ["N", 0.5, 0.0, 0.4326], ["N", 0.6667, 0.3333, 0.4326], ["N", 0.8333, 0.6667, 0.4326], ["N", 0.8333, 0.1667, 0.4326], ["Ga", 0.0, 0.5, 0.3894], ["Ga", 0.1667, 0.8333, 0.3894], ["Ga", 0.0, 0.0, 0.3894], ["Ga", 0.1667, 0.3333, 0.3894], ["Ga", 0.3333, 0.6667, 0.3894], ["Ga", 0.3333, 0.1667, 0.3894], ["Ga", 0.5, 0.5, 0.3894], ["Ga", 0.6667, 0.8333, 0.3894], ["Ga", 0.5, 0.0, 0.3894], ["Ga", 0.6667, 0.3333, 0.3894], ["Ga", 0.8333, 0.6667, 0.3894], ["Ga", 0.8333, 0.1667, 0.3894], ["N", 0.1667, 0.6667, 0.3753], ["N", 0.3333, 1.0, 0.3753], ["N", 0.1667, 0.1667, 0.3753], ["N", 0.3333, 0.5, 0.3753], ["N", 0.5, 0.8333, 0.3753], ["N", 0.5, 0.3333, 0.3753], ["N", 0.6667, 0.6667, 0.3753], ["N", 0.8333, 1.0, 0.3753], ["N", 0.6667, 0.1667, 0.3753], ["N", 0.8333, 0.5, 0.3753], ["N", 0.0, 0.8333, 0.3753], ["N", 1.0, 0.3333, 0.3753], ["H", 0.3333, 1.0, 0.3529], ["H", 0.1667, 0.1667, 0.3529], ["H", 0.3333, 0.5, 0.3529], ["H", 0.5, 0.8333, 0.3529], ["H", 0.6667, 0.6667, 0.3529], ["H", 0.6667, 0.1667, 0.3529], ["H", 0.8333, 0.5, 0.3529], ["H", 0.0, 0.8333, 0.3529], ["H", 1.0, 0.3333, 0.3529], ["Ga", 0.0002, 0.4969, 0.0002], ["Ga", 0.1535, 0.823, 0.9977], ["Ga", 0.9921, 0.0015, 0.0006], ["Ga", 0.1603, 0.33, 0.0014], ["Ga", 0.329, 0.6628, 1.0], ["Ga", 0.3256, 0.1619, 0.0021], ["Ga", 0.4978, 0.4966, 0.0031], ["Ga", 0.6596, 0.8336, 0.0019], ["Ga", 0.4922, 0.992, 0.997], ["Ga", 0.6604, 0.3273, 0.9993], ["Ga", 0.8288, 0.6707, 0.9977], ["Ga", 0.8245, 0.1681, 0.0006], ["N", 0.1643, 0.6661, 0.0142], ["N", 0.3244, 0.9911, 0.012], ["N", 0.1598, 0.1637, 0.015], ["N", 0.3295, 0.4963, 0.0143], ["N", 0.4921, 0.8301, 0.0147], ["N", 0.4965, 0.3291, 0.0154], ["N", 0.6648, 0.6671, 0.0147], ["N", 0.8262, 0.0011, 0.0143], ["N", 0.6558, 0.16, 0.0138], ["N", 0.8299, 0.5011, 0.0112], ["N", 0.9934, 0.8341, 0.0134], ["N", 0.9932, 0.3303, 0.0156], ["Ga", 0.1668, 0.6673, 0.057], ["Ga", 0.3324, 0.9976, 0.0561], ["Ga", 0.1657, 0.1664, 0.0577], ["Ga", 0.3326, 0.4998, 0.0575], ["Ga", 0.4986, 0.8333, 0.0572], ["Ga", 0.5001, 0.3326, 0.0578], ["Ga", 0.6675, 0.6673, 0.0575], ["Ga", 0.8327, 0.0006, 0.0573], ["Ga", 0.6647, 0.1652, 0.0568], ["Ga", 0.8329, 0.5006, 0.0561], ["Ga", 0.9994, 0.8334, 0.0567], ["Ga", 0.999, 0.333, 0.0578], ["N", 0.0, 0.5, 0.0714], ["N", 0.1667, 0.8333, 0.0714], ["N", 0.0, 0.0, 0.0714], ["N", 0.1667, 0.3333, 0.0714], ["N", 0.3333, 0.6667, 0.0714], ["N", 0.3333, 0.1667, 0.0714], ["N", 0.5, 0.5, 0.0714], ["N", 0.6667, 0.8333, 0.0714], ["N", 0.5, 0.0, 0.0714], ["N", 0.6667, 0.3333, 0.0714], ["N", 0.8333, 0.6667, 0.0714], ["N", 0.8333, 0.1667, 0.0714], ["Ga", 0.0, 0.5, 0.1145], ["Ga", 0.1667, 0.8333, 0.1145], ["Ga", 0.0, 0.0, 0.1145], ["Ga", 0.1667, 0.3333, 0.1145], ["Ga", 0.3333, 0.6667, 0.1145], ["Ga", 0.3333, 0.1667, 0.1145], ["Ga", 0.5, 0.5, 0.1145], ["Ga", 0.6667, 0.8333, 0.1145], ["Ga", 0.5, 0.0, 0.1145], ["Ga", 0.6667, 0.3333, 0.1145], ["Ga", 0.8333, 0.6667, 0.1145], ["Ga", 0.8333, 0.1667, 0.1145], ["N", 0.1667, 0.6667, 0.1286], ["N", 0.3333, 1.0, 0.1286], ["N", 0.1667, 0.1667, 0.1286], ["N", 0.3333, 0.5, 0.1286], ["N", 0.5, 0.8333, 0.1286], ["N", 0.5, 0.3333, 0.1286], ["N", 0.6667, 0.6667, 0.1286], ["N", 0.8333, 1.0, 0.1286], ["N", 0.6667, 0.1667, 0.1286], ["N", 0.8333, 0.5, 0.1286], ["N", 0.0, 0.8333, 0.1286], ["N", 1.0, 0.3333, 0.1286], ["Ga", 0.1667, 0.6667, 0.1717], ["Ga", 0.3333, 1.0, 0.1717], ["Ga", 0.1667, 0.1667, 0.1717], ["Ga", 0.3333, 0.5, 0.1717], ["Ga", 0.5, 0.8333, 0.1717], ["Ga", 0.5, 0.3333, 0.1717], ["Ga", 0.6667, 0.6667, 0.1717], ["Ga", 0.8333, 1.0, 0.1717], ["Ga", 0.6667, 0.1667, 0.1717], ["Ga", 0.8333, 0.5, 0.1717], ["Ga", 0.0, 0.8333, 0.1717], ["Ga", 1.0, 0.3333, 0.1717], ["N", 0.0, 0.5, 0.1858], ["N", 0.1667, 0.8333, 0.1858], ["N", 0.0, 0.0, 0.1858], ["N", 0.1667, 0.3333, 0.1858], ["N", 0.3333, 0.6667, 0.1858], ["N", 0.3333, 0.1667, 0.1858], ["N", 0.5, 0.5, 0.1858], ["N", 0.6667, 0.8333, 0.1858], ["N", 0.5, 0.0, 0.1858], ["N", 0.6667, 0.3333, 0.1858], ["N", 0.8333, 0.6667, 0.1858], ["N", 0.8333, 0.1667, 0.1858], ["Ga", 0.0, 0.5, 0.229], ["Ga", 0.1667, 0.8333, 0.229], ["Ga", 0.0, 0.0, 0.229], ["Ga", 0.1667, 0.3333, 0.229], ["Ga", 0.3333, 0.6667, 0.229], ["Ga", 0.3333, 0.1667, 0.229], ["Ga", 0.5, 0.5, 0.229], ["Ga", 0.6667, 0.8333, 0.229], ["Ga", 0.5, 0.0, 0.229], ["Ga", 0.6667, 0.3333, 0.229], ["Ga", 0.8333, 0.6667, 0.229], ["Ga", 0.8333, 0.1667, 0.229], ["N", 0.1667, 0.6667, 0.2431], ["N", 0.3333, 1.0, 0.2431], ["N", 0.1667, 0.1667, 0.2431], ["N", 0.3333, 0.5, 0.2431], ["N", 0.5, 0.8333, 0.2431], ["N", 0.5, 0.3333, 0.2431], ["N", 0.6667, 0.6667, 0.2431], ["N", 0.8333, 1.0, 0.2431], ["N", 0.6667, 0.1667, 0.2431], ["N", 0.8333, 0.5, 0.2431], ["N", 0.0, 0.8333, 0.2431], ["N", 1.0, 0.3333, 0.2431], ["H", 0.3333, 1.0, 0.2656], ["H", 0.1667, 0.1667, 0.2656], ["H", 0.3333, 0.5, 0.2656], ["H", 0.5, 0.8333, 0.2656], ["H", 0.6667, 0.6667, 0.2656], ["H", 0.6667, 0.1667, 0.2656], ["H", 0.8333, 0.5, 0.2656], ["H", 0.0, 0.8333, 0.2656], ["H", 1.0, 0.3333, 0.2656], ["Al", 0.1121, 0.5426, 0.7382], ["Al", 0.894, 0.2122, 0.7319], ["Al", 0.3486, 0.9954, 0.8509], ["O", 0.2434, 0.4343, 0.798], ["O", 0.7416, 0.0527, 0.7435], ["O", 0.3636, 0.7051, 0.6609], ["O", 0.2121, 0.2694, 0.7589], ["O", 0.1137, 0.5716, 0.813], ["O", 0.9676, 0.5529, 0.7534], ["O", 0.1972, 0.0035, 0.8649], ["O", 0.1051, 0.9769, 0.9152], ["O", 0.5241, 0.459, 0.6601], ["O", 0.0254, 0.9551, 0.8225], ["Al", 0.8817, 0.7824, 0.8168], ["Al", 0.6373, 0.2011, 0.8677], ["Al", 0.1602, 0.6043, 0.8732], ["Al", 0.1184, 0.1025, 0.8468], ["O", 0.7761, 0.6702, 0.8442], ["O", 0.8943, 0.2133, 0.6578], ["O", 0.3386, 0.63, 0.8693], ["Al", 0.154, 0.8664, 0.8926], ["O", 0.8701, 0.5686, 0.7017], ["Al", 0.3992, 0.0857, 0.7796], ["Ti", 0.4742, 0.8154, 0.8618], ["Al", 0.6389, 0.6641, 0.946], ["O", 0.9839, 0.5599, 0.8608], ["O", 0.7991, 0.2422, 0.8518], ["O", 0.0059, 0.7474, 0.7986], ["Al", 0.9837, 0.5838, 0.7911], ["O", 0.1539, 0.6087, 0.9135], ["O", 0.9769, 0.7142, 0.9064], ["O", 0.8157, 0.7145, 0.9553], ["O", 0.5221, 0.6516, 0.9186], ["O", 0.7159, 0.3541, 0.6585], ["Al", 0.9845, 0.172, 0.9464], ["Al", 0.0252, 0.1788, 0.6741], ["Al", 0.1551, 0.0004, 0.676], ["O", 0.2459, 0.5185, 0.716], ["O", 0.6499, 0.1607, 0.9073], ["O", 0.6329, 0.2951, 0.9591], ["O", 0.6145, 0.7888, 0.858], ["Al", 0.8519, 0.5354, 0.8838], ["O", 0.1333, 0.3225, 0.9613], ["O", 0.9762, 0.0106, 0.9592], ["O", 0.716, 0.3158, 0.7586], ["O", 0.1977, 0.3178, 0.6604], ["Al", 0.9611, 0.4122, 0.8354], ["O", 0.8417, 0.4473, 0.8105], ["O", 0.663, 0.8439, 0.6592], ["O", 0.4524, 0.5092, 0.7548], ["O", 0.8342, 0.1829, 0.9597], ["Al", 0.5265, 0.4024, 0.7413], ["Al", 0.7812, 0.9544, 0.7742], ["O", 0.0243, 0.0302, 0.6579], ["O", 0.4512, 0.2668, 0.7699], ["O", 0.2456, 0.2192, 0.8195], ["O", 0.3131, 0.1513, 0.66], ["O", 0.5295, 0.3867, 0.8216], ["O", 0.6278, 0.8038, 0.962], ["O", 0.4675, 0.832, 0.7093], ["O", 0.4732, 0.9742, 0.7681], ["O", 0.5649, 0.1645, 0.8049], ["Al", 0.3952, 0.5362, 0.8925], ["O", 0.637, 0.4138, 0.7132], ["O", 0.1305, 0.8361, 0.6613], ["O", 0.4262, 0.8026, 0.8187], ["O", 0.1432, 0.6673, 0.7061], ["O", 0.0034, 0.5108, 0.658], ["Ti", 0.374, 0.3634, 0.7986], ["Al", 0.8128, 0.2707, 0.926], ["Al", 0.0835, 0.2835, 0.8828], ["Ti", 0.4864, 0.3169, 0.9459], ["O", 0.9707, 0.0802, 0.769], ["O", 0.7804, 0.7982, 0.7894], ["Al", 0.8635, 0.3477, 0.6725], ["O", 0.3729, 0.3411, 0.7121], ["Al", 0.2723, 0.1274, 0.8988], ["O", 0.8544, 0.3251, 0.7104], ["O", 0.8366, 0.6489, 0.6567], ["O", 0.5028, 0.598, 0.8087], ["Al", 0.0785, 0.2817, 0.7818], ["O", 0.8633, 0.4512, 0.9185], ["O", 0.9721, 0.126, 0.8564], ["O", 0.24, 0.4265, 0.9108], ["O", 0.0912, 0.4191, 0.8621], ["O", 0.1368, 0.0232, 0.7121], ["O", 0.0052, 0.1751, 0.7111], ["Al", 0.3592, 0.3218, 0.6744], ["O", 0.3373, 0.0068, 0.9094], ["O", 0.4964, 0.5013, 0.8682], ["Al", 0.1836, 0.4952, 0.9397], ["Al", 0.5465, 0.9887, 0.807], ["O", 0.2009, 0.2179, 0.8795], ["Al", 0.7082, 0.499, 0.6782], ["Al", 0.5573, 0.9171, 0.7426], ["O", 0.3321, 0.643, 0.9591], ["Al", 0.5207, 0.3587, 0.8605], ["O", 0.5272, 0.0087, 0.8517], ["Al", 0.0176, 0.6101, 0.9336], ["Al", 0.853, 0.1375, 0.8321], ["Al", 0.609, 0.6529, 0.7753], ["Al", 0.0148, 0.6619, 0.6791], ["O", 0.331, 0.1858, 0.9624], ["O", 0.6047, 0.8055, 0.7606], ["O", 0.9687, 0.279, 0.8103], ["O", 0.4889, 0.8652, 0.9056], ["O", 0.5386, 0.4969, 0.9626], ["Al", 0.6034, 0.6362, 0.8418], ["O", 0.4595, 0.1781, 0.8625], ["O", 0.7236, 0.0139, 0.8073], ["Al", 0.8072, 0.4448, 0.7309], ["O", 0.4853, 0.948, 0.9571], ["Ti", 0.6632, 0.3545, 0.7919], ["Ti", 0.2941, 0.6239, 0.7997], ["Al", 0.1176, 0.0899, 0.7452], ["Al", 0.4908, 0.0134, 0.9204], ["Al", 0.2958, 0.4133, 0.7342], ["O", 0.5215, 0.0074, 0.6582], ["O", 0.0311, 0.358, 0.7525], ["O", 0.4336, 0.2937, 0.9089], ["Al", 0.1384, 0.9245, 0.7994], ["O", 0.6686, 0.5211, 0.7694], ["O", 0.2434, 0.8045, 0.8683], ["Al", 0.3028, 0.6789, 0.6977], ["O", 0.255, 0.6518, 0.764], ["O", 0.6876, 0.3953, 0.8731], ["O", 0.0398, 0.5033, 0.961], ["O", 0.2102, 0.0213, 0.7677], ["O", 0.9562, 0.2356, 0.9127], ["Al", 0.5296, 0.8671, 0.6716], ["Al", 0.4815, 0.7808, 0.9394], ["O", 0.0775, 0.7737, 0.9591], ["O", 0.3067, 0.9767, 0.8131], ["Al", 0.9887, 0.8572, 0.9405]]}, "definitions": "The barrier for holes is the channel's valence edge less the insulator's, and that for electrons is the insulator's conduction edge less the channel's. By our own rule, the glass's valence edge passes over one filled level for every 20 anions, which in oxides usually puts it 0.2 to 0.7 eV under the highest, and with nitrogen can put it further. Its conduction edge passes over up to as many empty levels that are spread over fewer than ten atoms.", "run_times": ["r²SCAN and HSE06 on the channel's crystal (4 atoms): 11 s on 16 vCPUs (Intel Xeon).", "melt, quench and vibrations of the glass with PET-MAD, 6 runs (125 atoms): 1,057 to 2,979 s each on 4 vCPUs (AMD EPYC, Intel Xeon).", "r²SCAN relaxation of the glass in the DFT code, 6 runs (125 atoms): 115 to 722 s each on 16 vCPUs (AMD EPYC, Intel Xeon).", "levels of the glass in the DFT code, once with HSE06 and twice with dielectric-dependent PBE0, 6 runs (125 atoms): 191 to 329 s each on 16 vCPUs (AMD EPYC).", "melt and quench of the insulator on the channel with PET-MAD, 10 runs (302 atoms): 1,320 to 2,757 s each on 16 vCPUs (AMD EPYC).", "r²SCAN relaxation of the stack in the DFT code, 10 runs (392 atoms): 227 to 658 s each on 16 vCPUs (AMD EPYC, Intel Xeon)."]}